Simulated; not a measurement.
{"property": "binding energies and charge levels of a defect pair", "host": "rutile GeO₂", "formula": "GeO2", "space_group": "P4_2/mnm", "defect": "F on a site of O next to Ga on a site of Ge", "symbol": "F_O–Ga_Ge", "method": "The defects' values and the gaps are calculated by DFT, and not measured. The main ones are the hybrid HSE06's, with PBE0's and r²SCAN's beside them where those were obtained. The program is the DFT code, a plane-wave PAW code, at 420 eV, with one mean-value k-point in each supercell. In every functional the cell is held at r²SCAN's lattice, and the host's sites and the distances between them are r²SCAN's. At each charge r²SCAN relaxed many starts in the small cell (sites, bonds made or broken, spins and random moves), and the best of those in the main cell. HSE06 then relaxed the best few at the charges that might be stable, with further starts where a carrier might settle on one atom. PBE0, whose gap is wider, relaxed HSE06's lowest states again. Charged cells have Kumagai and Oba's correction (Phys. Rev. B 89, 195205), by our own code, with the static permittivity. Band edges are the perfect crystal's in the same functional, a hybrid's from a coarse mesh plus r²SCAN's change to a fine one, and they aren't shifted to the measured gap. As a check of the size, r²SCAN's lowest structures were relaxed again in the large cell. There is no spin–orbit coupling, dispersion term or vibrational energy. Each run's spin is collinear and fixed. Open shells with no net spin were tried only on dangling bonds in a covalent crystal, or where some moments had turned over by themselves. Holes on separate anions were mostly tried only with parallel spins, so their net spin is undecided.", "known_error": "Against 60 measured levels of pairs, most of them in Si and none a deep one in an oxide, this method's HSE06 missed by 0.09 eV on average and by at most 0.42, so close levels or spins may be in the wrong order, and 14 of the 60 came out metastable or at or beyond a band's edge. Against 18 measured binding energies HSE06 missed by 0.21 eV on average and by at most 0.74, nearly always binding too strongly. Other functionals' values weren't checked against measurements. Levels in wide-gap oxides and nitrides are probably less sure, since they move with the share of exact exchange. The large cell moved about 95% of r²SCAN's levels and bindings by 0.09 eV or less, though it tends to move a layered host's further. Searching 61 defects again, with three times the random moves, found a lower state in HSE06 for 5 of them, by 0.2 to 0.5 eV, and at 7 of 183 stable charges.", "definitions": "The two parts are nearest neighbours of their kinds of site, and an interstitial lies beside its partner or on an atom beside it. A binding energy is the separate parts' energy less the pair's, so it's positive where they attract. At a fixed charge the parts share it in the cheapest way that their counted states allow, which may leave a hole (h⁺) or an electron (e⁻) to the crystal. At a given Fermi level each has its own stable charge, and electrons come and go at that level. A neutral defect is the lowest of its neutral state and its charged ones with their carriers given to the crystal, at the band's edge or self-trapped. Each charge has the lowest sites, shape and spin that were found for it, so a level may join states on unlike sites. Levels are thermodynamic. Stable charges, structures and unlabelled values are HSE06's. A level at or just beyond an edge is of a localised state, and may lie inside the real gap, above all where HSE06's is too narrow. Another functional's values are for the same charges, from its own valence band, and may lie outside its own gap. They're left out where no such state was obtained in it, or its lowest isn't counted. A state isn't counted if a carrier has over 30% of its weight spread on the far half of the atoms, so shallow, hydrogen-like levels are missing, and such a donor or acceptor shows as charged across the gap. Nor is one in which the host breaks down at an extreme charge, by joining its anions with more holes than the parts bring or by further atoms leaving their sites, though most that have a milder charge's shape do count, as do most pairs with v_O at +2. Such states weren't searched in full. A state's energy is its cell's less the perfect cell's, with its electrons exchanged at the valence band's top and no reservoir for its atoms. Its nearest atoms are in Å from its middle. An atom's moment is the spin in its share of the cell, which can be a neighbour's dangling bond's. A small v is a vacancy.", "notes_with_values_in_HSE06_unless_they_name_another_method": [], "band_gap_eV": {"HSE06": 3.74, "PBE0": 4.47, "r2SCAN": 2.52}, "binding_energies": {"at_fixed_charge": [{"reaction": "F_O(+1) + Ga_Ge(-1) → F_O–Ga_Ge(0)", "binding_eV": {"HSE06": 0.7, "PBE0": 0.7, "r2SCAN": 0.7, "r2SCAN_in_the_large_cell": 0.68}}], "by_fermi_level_in_HSE06": [{"fermi_level": "the valence band's top", "reaction": "F_O(+1) + Ga_Ge(0) + e⁻ → F_O–Ga_Ge(0)", "binding_eV": {"HSE06": 0.47}}, {"fermi_level": "mid-gap", "reaction": "F_O(+1) + Ga_Ge(-1) → F_O–Ga_Ge(0)", "binding_eV": {"HSE06": 0.7}}, {"fermi_level": "the conduction band's bottom", "reaction": "F_O(+1) + Ga_Ge(-1) → F_O–Ga_Ge(0)", "binding_eV": {"HSE06": 0.7}}], "between_neutral_defects_in_HSE06": {"binding_eV": {"HSE06": 4.21}, "with_their_carriers_in_the_crystal": ["F_O(+1)"]}, "further_apart_in_r2SCAN": {"charge": 0, "about": "Some pairings beyond nearest neighbours, on the nearest pair's kinds of site, each relaxed once at its spin, with no search. A negative energy means that it's bound more strongly.", "pairings": [{"sites_apart_Å": 3.35, "energy_above_the_nearest_pair_eV": {"r2SCAN": 0.4}}, {"sites_apart_Å": 3.45, "energy_above_the_nearest_pair_eV": {"r2SCAN": 0.36}}, {"sites_apart_Å": 3.93, "energy_above_the_nearest_pair_eV": {"r2SCAN": 0.45}}, {"sites_apart_Å": 4.33, "energy_above_the_nearest_pair_eV": {"r2SCAN": 0.37}}, {"sites_apart_Å": 4.41, "energy_above_the_nearest_pair_eV": {"r2SCAN": 0.41}}]}}, "stable_charges_in_HSE06": [0], "charge_transition_levels": [], "parts_alone": {"F_O": {"stable_charges_in_HSE06": [1], "charge_transition_levels": []}, "Ga_Ge": {"stable_charges_in_HSE06": [0, -1], "charge_transition_levels": [{"transition": "(0/-1)", "above_valence_band_eV": {"HSE06": 0.23, "PBE0": 0.62}, "below_conduction_band_in_HSE06_eV": 3.51}]}}, "states": [{"method": "HSE06", "charge": 2, "stable_for_fermi_levels_eV": null, "net_spin_μB": 2, "structure": "One Ga lies on a 6-fold site of Ge, with 5 O at 1.86 to 2.01 Å and 1 F at 2.07 Å. One F lies on a 3-fold site of O, with 2 Ge at 1.96 to 2.07 Å, 1 Ga at 2.07 Å and 1 O at 2.45 Å. Those two atoms are 2.07 Å apart. Its largest moments, in μB, are 0.82 on O and 0.60 on O.", "energy_eV": {"HSE06": 271.284}, "of_which_Kumagai_Oba_correction_eV": 0.465}, {"method": "HSE06", "charge": 1, "stable_for_fermi_levels_eV": null, "net_spin_μB": 1, "structure": "One Ga lies on a 6-fold site of Ge, with 5 O at 1.86 to 2.06 Å and 1 F at 2.09 Å. One F lies on a 3-fold site of O, with 2 Ge at 1.98 to 2.05 Å, 1 Ga at 2.09 Å and 1 O at 2.46 Å. Those two atoms are 2.09 Å apart. Its largest moments, in μB, are 0.84 on O.", "energy_eV": {"HSE06": 270.601}, "of_which_Kumagai_Oba_correction_eV": 0.106}, {"method": "HSE06", "charge": 0, "stable_for_fermi_levels_eV": [0.0, 3.74], "net_spin_μB": 0, "structure": "One Ga lies on a 6-fold site of Ge, with 5 O at 1.87 to 1.95 Å and 1 F at 2.07 Å. One F lies on a 3-fold site of O, with 2 Ge at 1.98 to 2.04 Å, 1 Ga at 2.07 Å and 1 O at 2.45 Å. Those two atoms are 2.07 Å apart.", "energy_eV": {"HSE06": 270.565}, "of_which_Kumagai_Oba_correction_eV": 0, "nearest_atoms": ["Ga 0.48 0.48 0.79", "F -0.48 -0.48 -0.79", "O 1.29 1.29 2.26", "O 1.26 1.26 -0.77", "O -0.46 -0.46 2.20", "O -0.98 1.77 0.71", "O 1.77 -0.98 0.71", "Ge 0.48 0.48 -2.22", "Ge -1.92 -1.92 -0.72", "O -2.65 -0.96 -2.13", "O -0.96 -2.65 -2.13"], "next_state_found": {"method": "HSE06", "higher_by_eV": {"HSE06": 0.17}, "net_spin_μB": 0, "structure": "One F lies on a 3-fold site of O, with 2 Ge at 1.98 Å, 1 Ga at 2.11 Å and 1 O at 2.36 Å. One Ga lies on a 6-fold site of Ge, with 5 O at 1.86 to 1.93 Å and 1 F at 2.11 Å. Those two atoms are 2.11 Å apart."}}], "search": {"charges_tried": [-2, -1, 0, 1, 2], "r2SCAN_relaxations_in_the_small_cell": 273, "r2SCAN_relaxations_in_the_main_cell": 7, "HSE06_relaxations": 10}, "host_crystal": {"lattice": "relaxed in r²SCAN", "primitive_cell_Å": ["0.0000 0.0000 2.8698", "4.4105 0.0000 0.0000", "0.0000 4.4105 0.0000"], "atoms_Å": ["Ge 0.0000 0.0000 0.0000", "Ge 2.2052 2.2052 1.4349", "O 1.3496 1.3496 0.0000", "O 3.0609 3.0609 0.0000", "O 0.8556 3.5549 1.4349", "O 3.5549 0.8556 1.4349"], "static_permittivity_in_r2SCAN_xx_yy_zz": [14.1, 14.1, 10.4], "supercells": {"small": {"atoms": 84, "nearest_image_Å": 9.7}, "main": {"atoms": 144, "nearest_image_Å": 12.3, "matrix": [[3, 0, 2], [-3, 2, 0], [-3, 0, 2]], "k_point": [0.23, -0.23, 0.25]}, "large": {"atoms": 360, "nearest_image_Å": 16.4}}}, "run_times": ["search of many r²SCAN relaxations, four at a time, in the small cell, 8 runs (84 atoms): 697 to 1,363 s each on 16 vCPUs (AMD EPYC).", "r²SCAN relaxation, in the main cell, 13 runs: 38 to 154 s each on 8 vCPUs (AMD EPYC, Intel Xeon).", "HSE06 band edges, in the primitive cell (6 atoms): 9 s on 32 vCPUs (AMD EPYC).", "r²SCAN band edges, in the primitive cell, 2 runs (6 atoms): 5 to 11 s each on 32 vCPUs (AMD EPYC).", "HSE06 relaxation, in the main cell, 11 runs: 5 to 20 s each on one H100.", "r²SCAN relaxation, in the large cell, 2 runs: 5 to 6 s each on one H100.", "PBE0 relaxation, in the main cell, 3 runs: 6 to 10 s each on one H100.", "PBE0 band edges, in the primitive cell (6 atoms): 12 s on 32 vCPUs (AMD EPYC)."]}